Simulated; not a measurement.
{"formula": "C16H12CdN6O4", "space_group": "C2/c", "property": "effective masses", "method": {"name": "r²SCAN+rVV10 without spin–orbit coupling or phonons, as the bare bands' conductivity masses, averaged over each edge's carriers at 300 K", "program": "The DFT code and BoltzTraP2 26.3.1"}, "notes": ["A carrier's mass is the harmonic mean over directions.", "The distance to the next band is the least at one k-point, among the states within 0.1 eV of the edge.", "A density-of-states mass gives the effective density of states at 300 K, and can lie under the conductivity mass where a band isn't parabolic.", "Values are capped at 50 mₑ. A heavier mass is only rough, and the interpolation's noise can make it far too light.", "Coordinates of k are in the reciprocal axes of the conventional cell.", "The remaining notes are on the crystal's structure and ground state.", "The gap in r²SCAN+rVV10 is typically 20 to 30% too narrow, by our tests."], "caution": "Some of these results are doubtful; see the notes after them.", "structure": {"cell": {"a": 24.046, "b": 9.487, "c": 6.908, "beta": 102.77}, "sites": [["Cd", "4e", 0, 0.0771, 0.25], ["C", "8f", 0.0493, 0.3313, 0.971], ["C", "8f", 0.0923, 0.3131, 0.1614], ["C", "8f", 0.0969, 0.1285, 0.6268], ["C", "8f", 0.1138, 0.2173, 0.4773], ["C", "8f", 0.1458, 0.3788, 0.1948], ["C", "8f", 0.1664, 0.2854, 0.5231], ["C", "8f", 0.183, 0.3659, 0.3764], ["C", "8f", 0.2015, 0.2738, 0.7229], ["O", "8f", 0.0471, 0.0696, 0.5832], ["O", "8f", 0.2464, 0.3425, 0.7814], ["N", "8f", 0.0773, 0.2329, 0.3003], ["N", "8f", 0.1308, 0.1113, 0.802], ["N", "8f", 0.1812, 0.1833, 0.842], ["H", "8f", 0.0392, 0.2295, 0.898], ["H", "8f", 0.0096, 0.3732, 0.9999], ["H", "8f", 0.065, 0.402, 0.8706], ["H", "8f", 0.1573, 0.4389, 0.0767], ["H", "8f", 0.2055, 0.1694, 0.9838], ["H", "8f", 0.224, 0.4189, 0.4076]], "relaxed_in": "r²SCAN+rVV10", "starting_structure": "a measured one from the Crystallography Open Database"}, "values": {"electron_mass_mₑ": 12, "electron_masses_by_direction_mₑ": {"at 5° from c": 6.3, "at 5° from the normal to the bc plane": 18, "along b": 25}, "electron_density_of_states_mass_mₑ": 10, "effective_density_of_conduction_states_at_300_K_per_cm3": 8.3e+20, "conduction_bottom_at": "zone-boundary point k = (1, 0, 0)", "distance_to_the_next_conduction_band_eV": 0.0, "hole_mass_mₑ": 13, "hole_masses_by_direction_mₑ": {"at 20° from [101]": 6.1, "along b": 22, "at 24° from c": "over 50"}, "hole_density_of_states_mass_mₑ": 17, "effective_density_of_valence_states_at_300_K_per_cm3": 1.8e+21, "valence_top_at": "near k = (0.21, 0.27, 0.28)", "distance_to_the_next_valence_band_eV": 0.0}, "ground_state": {"method": "r²SCAN+rVV10", "program": "dft", "energy_above_hull_meV_per_atom": 205, "magnetic_order": "none"}, "notes_on_the_results": {"notes": ["The valence band comes within 0.02 eV of its top at the zone-boundary point k = (1, 0, 0) too.", "Holes, whose edge lies at a point near k = (0.21, 0.27, 0.28): 6.07 mₑ at 20° from [101], 21.5 along b and 72 at 24° from c, with a harmonic mean of 13.3. Their band comes within 0.02 eV of that edge at the zone-boundary point k = (1, 0, 0), where the gap counts as direct. Their density-of-states mass, with all bands and valleys, is 17.4 mₑ. At the edge's own wavevector, the next band lies 0.05 eV lower. Among the states within 0.1 eV of the edge, that vertical distance falls to zero."], "on_the_method": {"known_error": "We have no test on bands as narrow as its electrons' and holes', whose masses depend strongly on the functional, and whose real carriers often hop as small polarons."}}, "run_times": {"this_property": ["r²SCAN+rVV10 single point with band energies, 6 runs (78 atoms, 15 k-points): from 10 s (bands at 2 k-points) to 99 s (bands at 320 k-points) on 16 vCPUs (AMD EPYC), summing to 5.6 min.", "BoltzTraP2, band interpolation and Boltzmann transport (78 atoms, 10 bands, 431 irreducible k-points): 3 s on 4 vCPUs (AMD EPYC).", "Together these used 89 vCPU-minutes."]}}